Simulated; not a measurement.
{"formula": "V2FePd6", "space_group": "Fmmm", "property": "electric field gradients and quadrupole couplings", "method": {"name": "r²SCAN", "program": "our DFT code", "known_error": "In our tests on 74 crystals, none a known magnet or with a U, 83 quadrupole couplings lay typically 10% from the measured ones, but small ones can be far off, and in four salts with nearly degenerate d orbitals Fe's Mössbauer splittings were mostly 1.6 to 3 times too large."}, "notes": ["The gradients are for atoms at rest. Vzz is the tensor's principal value of largest size. A coupling is the size of eQVzz/h, for the isotope's tabulated quadrupole moment Q (Stone, IAEA, INDC(NDS)-0833, 2021). A site's number counts its element's sites in the structure's order.", "The gradients are those of the magnetic state, whose order, uneven filling of the orbitals or slight distortion can give a site a gradient or an asymmetry that the structure's symmetry forbids. Where it makes a site's atoms differ, the largest is given. An NQR line leaves out the hyperfine field of that order, which would split it.", "The remaining notes are on the crystal's structure and ground state.", "r²SCAN puts the magnetic metals Cr, Fe and Co too low in energy beside many of their compounds, so one that has been made can seem unstable, most of all where that element is among its competing phases.", "r²SCAN can give a metal moments that are too large, or that the real one lacks, and can choose the wrong order."], "caution": "Some of these results are doubtful; see the notes after them.", "structure": {"cell": {"a": 3.869, "b": 11.497, "c": 11.654}, "sites": [["V", "8i", 0, 0, 0.34], ["Fe", "4a", 0, 0, 0], ["Pd", "8h", 0, 0.3387, 0], ["Pd", "16m", 0, 0.1583, 0.1675]], "relaxed_in": "r²SCAN", "starting_structure": "a calculated one from the Alexandria database"}, "values": {"sites": {"V": {"Vzz_1e21_V_per_m2": -1.55, "asymmetry": 0.22, "Vzz_axis": "along b", "isotope": "51V", "quadrupole_coupling_size_MHz": 1.95, "highest_NQR_line_MHz": 0.415}, "Fe": {"Vzz_1e21_V_per_m2": null}, "Pd1": {"Vzz_1e21_V_per_m2": -3.17, "asymmetry": 0.9, "isotope": "105Pd", "quadrupole_coupling_size_MHz": 50.6, "highest_NQR_line_MHz": 13.6}, "Pd2": {"Vzz_1e21_V_per_m2": 4.7, "asymmetry": 0.54, "isotope": "105Pd", "quadrupole_coupling_size_MHz": 75.1, "highest_NQR_line_MHz": 21.4}}}, "ground_state": {"method": "r²SCAN", "program": "our DFT code", "energy_above_hull_meV_per_atom": 1, "magnetic_order": "antiferromagnetic"}, "notes_on_the_results": {"notes": ["In 10²¹ V/m², Vzz comes out as +0.56 (asymmetry 0.10) at Fe. That isn't given as a value, since it changes much with the k-points.", "At V, a coarser mesh of k-points changes the gradient by 6%.", "By Löwdin's projections, V's d orbitals hold 3.75 electrons, and dxy + dx²−y² − (dxz + dyz)/2 − dz² is +0.02, with z along the axis of Vzz. These counts move charge from anions to cations, so they compare only between sites with like neighbours, and to about 0.03 electron. A positive imbalance makes Vzz more positive, but uneven p orbitals, which aren't counted, often outweigh it.", "The gradient at Pd1 and Pd2 is what is left of large parts that cancel. In our repeats of gradients over 0.3 × 10²¹ V/m² that passed our other checks, our DFT code's and VASP's sizes differed by over a quarter at 3 of 36 sites of Pd and 12 of 55 of Pt.", "At Pd1 and Pd2, a coarser mesh of k-points may change the gradient by up to a quarter, or by 0.04 × 10²¹ V/m² where it is small.", "Where the asymmetry is near 1, Vzz's sign and axis say little."]}, "run_times": {"this_property": ["Our DFT code, r²SCAN single point with electric field gradients, 2 runs (18 atoms, spin-polarised): 48 s (324 k-points) and 75 s (768 k-points) on 16 vCPUs (AMD EPYC).", "Our DFT code, r²SCAN single point (18 atoms, 324 k-points, spin-polarised): 52 s on 16 vCPUs (AMD EPYC).", "Together these used 47 vCPU-minutes."]}}